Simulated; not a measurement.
{"pair": "K–Au", "atomic_numbers": [19, 79], "series": ["Short-range repulsion between K and another atom", "Short-range repulsion between Au and another atom"], "about": "The energy of two neutral atoms as they're pushed together, over that of the separate atoms in the same method. It sets how an ion scatters and slows in plasma etching, sputtering and implantation. Each value is that of the lowest electronic state found with the nuclei at rest. A real collision can be too fast to stay in that state, and can eject electrons, and in a solid the neighbours change the last few eV.", "method": "All-electron calculations in PySCF, spin-unrestricted, with scalar relativity (spin-free X2C), Gaussian nuclei, density fitting and no spin–orbit coupling. The basis is Dyall's uncontracted all-electron triple-zeta one, to which we added even-tempered diffuse functions, and d and f functions in its gaps. It has no counterpoise correction. Of the functionals, r²SCAN is the main one, and only ωB97M-V has a term for dispersion.", "search": "At each distance r²SCAN searched the spins and the numbers of filled σ, π, δ and φ orbitals, in the like double-zeta basis, with real orbitals and the symmetry C2v. It moved one electron at a time, tried the neighbouring distances' configurations and orbitals, and tried opposite spins on the two atoms. The other methods ranked up to twelve of its configurations within 2 eV of its lowest, in that basis. Its own lowest few and each of theirs were then run in the triple-zeta basis, where each method gives its lowest. They all start from r²SCAN's orbitals, so they can miss a state that it puts higher or lacks, as where Hartree–Fock would part the two spins further, or slide into another of the same symmetry. No solution's stability was tested, so one may be a saddle point, and too high. For each free atom, up to eight within 2 eV were run in every method. A d-block atom was also run from every high-spin filling of its s and d orbitals, and of their hybrids. Under about 100 eV, Hartree–Fock then made a like search of its own for the pair, and gives the lower of its two results. MP2 and CCSD(T) weren't run on that search's states.", "correlated_methods": "CCSD(T) is unrestricted MP2 in the triple-zeta basis, plus the difference between CCSD(T) and MP2 in the double-zeta one, without its highest empty orbitals. For the pair it's the lowest over the configurations that are lowest in r²SCAN, ωB97M-V or MP2. A run with an amplitude over 0.6 has broken down, and isn't counted, for the pair or for an atom. CCSD(T) also needs the same Hartree–Fock determinant in both bases. So under 100 eV it isn't given where a jump in the difference between their MP2 correlation energies suggests otherwise, as at about 0.2% of points. MP2 and CCSD(T) correlate the outer 20 of the 98 electrons, and are given only at distances where a gap still lies between those and the rest. In MP2 tests of four heavy pairs that freeze shallow shells, that raised the repulsion by up to 4% at 20 to 110 eV, and by up to 16% at a few eV.", "formulas": "ZBL, Kr–C and Molière aren't calculations of this pair. They're the general screened Coulomb formulas that simulators of sputtering and implantation use, with the last two on Firsov's screening length, as in SDTrimSP's manual (Mutzke et al., report IPP 2019-02).", "numerical_checks": "A sample of 89 pairs was searched again, about twice as widely. Atoms with open d shells are the hardest to search, and there is one such atom in 39 of those pairs, and two in 14. Of the sample's 1845 distances, the second search was over 0.05 eV lower at 5 (at worst by 0.08 eV, for Mg–La at 2.2 Å, or 4% of its energy of 2.11 eV), and the first at 4 (at worst by 0.12 eV, for Br–Zr at 2 Å, or 7.1% of its energy of -1.67 eV). At 24 test geometries of 12 pairs, a much finer grid, exact integrals on the same density, and dropping fewer nearly dependent functions each moved r²SCAN's repulsion by at most 0.004 eV, and at most 0.7%.", "lab_check": "This sort of pair hasn't been checked against measurements, which we have only for pairs of noble gases. Pairs of noble gases missed our check against 26 curves of 14 pairs, which were fitted to the scattering of fast beams between 1954 and 1974, and mostly come from one review (Leonas, Sov. Phys. Usp. 15, 266 (1973)). At the middles of those curves, from 0.4 to 78 eV, r²SCAN's closest approach is off by a mean 5.4% (the mark was 5%, the signed mean is +3.7% and the worst 13%), CCSD(T)'s by 5.4% and the ZBL formula's by 9.7%. In its changes between pairs, of a mean 0.61 Å, r²SCAN is off by 21% (the mark was a third), with the right sign in 219 of the 222 over 0.1 Å.", "doubts": ["Some of these results are doubtful; see the notes after them."], "free_atoms_in_r²SCAN": {"K": {"spin": 1, "highest_filled_level_eV": -2.59}, "Au": {"spin": 1, "highest_filled_level_eV": -6.33}}, "energies_eV": [{"distance_Å": 0.3, "r²SCAN": 8622.5, "LDA": 8603.9, "PBE0": 8618.5, "ωB97M-V": 8622.6, "Hartree–Fock": 8629.9, "ZBL": 9266.3, "Kr–C": 8584.5, "Molière": 9138.5}, {"distance_Å": 0.35, "r²SCAN": 5799.2, "LDA": 5782.7, "PBE0": 5796.1, "ωB97M-V": 5799.7, "Hartree–Fock": 5807.9, "ZBL": 6213.3, "Kr–C": 5733.0, "Molière": 6387.7}, {"distance_Å": 0.4, "r²SCAN": 4009.2, "LDA": 3995.2, "PBE0": 4006.9, "ωB97M-V": 4009.8, "Hartree–Fock": 4017.3, "MP2": 4013.0, "CCSD(T)": 4013.7, "ZBL": 4311.7, "Kr–C": 3953.8, "Molière": 4603.7}, {"distance_Å": 0.45, "r²SCAN": 2835.5, "LDA": 2823.9, "PBE0": 2834.2, "ωB97M-V": 2836.5, "Hartree–Fock": 2843.4, "MP2": 2838.1, "CCSD(T)": 2839.0, "ZBL": 3075.5, "Kr–C": 2798.6, "Molière": 3391.0}, {"distance_Å": 0.5, "r²SCAN": 2057.2, "LDA": 2047.4, "PBE0": 2056.3, "ωB97M-V": 2058.3, "Hartree–Fock": 2063.5, "MP2": 2058.9, "CCSD(T)": 2060.0, "ZBL": 2243.3, "Kr–C": 2024.0, "Molière": 2538.0}, {"distance_Å": 0.6, "r²SCAN": 1156.7, "LDA": 1149.1, "PBE0": 1156.3, "ωB97M-V": 1158.0, "Hartree–Fock": 1163.1, "MP2": 1158.7, "CCSD(T)": 1159.8, "ZBL": 1257.6, "Kr–C": 1114.8, "Molière": 1470.8}, {"distance_Å": 0.7, "r²SCAN": 677.7, "LDA": 671.1, "PBE0": 677.3, "ωB97M-V": 678.3, "Hartree–Fock": 684.0, "MP2": 679.0, "CCSD(T)": 680.2, "ZBL": 743.0, "Kr–C": 647.4, "Molière": 879.4}, {"distance_Å": 0.8, "r²SCAN": 402.5, "LDA": 397.4, "PBE0": 402.3, "ωB97M-V": 403.1, "Hartree–Fock": 407.8, "MP2": 403.1, "CCSD(T)": 404.2, "ZBL": 456.4, "Kr–C": 390.8, "Molière": 537.4}, {"distance_Å": 0.9, "r²SCAN": 245.7, "LDA": 241.8, "PBE0": 245.7, "ωB97M-V": 246.3, "Hartree–Fock": 250.4, "MP2": 245.9, "CCSD(T)": 247.0, "ZBL": 289.1, "Kr–C": 242.7, "Molière": 333.7}, {"distance_Å": 1.0, "r²SCAN": 154.6, "LDA": 151.4, "PBE0": 154.8, "ωB97M-V": 155.3, "Hartree–Fock": 159.2, "MP2": 154.7, "CCSD(T)": 155.7, "ZBL": 187.8, "Kr–C": 154.0, "Molière": 209.8}, {"distance_Å": 1.1, "r²SCAN": 99.5, "LDA": 96.78, "PBE0": 99.73, "ωB97M-V": 100.2, "Hartree–Fock": 104.0, "MP2": 99.52, "CCSD(T)": 100.6, "ZBL": 124.7, "Kr–C": 99.27, "Molière": 133.3}, {"distance_Å": 1.2, "r²SCAN": 64.71, "LDA": 62.36, "PBE0": 65.01, "ωB97M-V": 65.51, "Hartree–Fock": 69.12, "MP2": 64.76, "CCSD(T)": 65.76, "ZBL": 84.39, "Kr–C": 64.79, "Molière": 85.37}, {"distance_Å": 1.3, "r²SCAN": 42.15, "LDA": 40.09, "PBE0": 42.49, "ωB97M-V": 42.98, "Hartree–Fock": 46.41, "MP2": 42.23, "CCSD(T)": 43.16, "ZBL": 58.15, "Kr–C": 42.69, "Molière": 55.06}, {"distance_Å": 1.4, "r²SCAN": 27.33, "LDA": 25.52, "PBE0": 27.72, "ωB97M-V": 28.17, "Hartree–Fock": 31.39, "MP2": 27.44, "CCSD(T)": 28.28, "ZBL": 40.71, "Kr–C": 28.34, "Molière": 35.72}, {"distance_Å": 1.5, "r²SCAN": 17.55, "LDA": 15.95, "PBE0": 17.98, "ωB97M-V": 18.39, "Hartree–Fock": 21.4, "MP2": 17.7, "CCSD(T)": 18.44, "ZBL": 28.93, "Kr–C": 18.93, "Molière": 23.3}, {"distance_Å": 1.6, "r²SCAN": 11.06, "LDA": 9.652, "PBE0": 11.52, "ωB97M-V": 11.89, "Hartree–Fock": 14.7, "MP2": 11.25, "CCSD(T)": 11.89, "ZBL": 20.84, "Kr–C": 12.72, "Molière": 15.26}, {"distance_Å": 1.8, "r²SCAN": 3.786, "LDA": 2.67, "PBE0": 4.265, "ωB97M-V": 4.552, "Hartree–Fock": 6.983, "MP2": 4.002, "CCSD(T)": 4.463, "ZBL": 11.2, "Kr–C": 5.807, "Molière": 6.622}, {"distance_Å": 2.0, "r²SCAN": 0.334, "LDA": -0.557, "PBE0": 0.799, "ωB97M-V": 1.015, "Hartree–Fock": 3.138, "MP2": 0.504, "CCSD(T)": 0.849, "ZBL": 6.262, "Kr–C": 2.688, "Molière": 2.91}, {"distance_Å": 2.2, "r²SCAN": -1.397, "LDA": -2.113, "PBE0": -0.96, "ωB97M-V": -0.81, "Hartree–Fock": 1.084, "MP2": -1.302, "CCSD(T)": -1.024, "ZBL": 3.61, "Kr–C": 1.257, "Molière": 1.291}, {"distance_Å": 2.4, "r²SCAN": -2.267, "LDA": -2.846, "PBE0": -1.859, "ωB97M-V": -1.761, "Hartree–Fock": -0.041, "MP2": -2.227, "CCSD(T)": -1.997, "ZBL": 2.131, "Kr–C": 0.593, "Molière": 0.578}], "closest_approach": {"about": "The turning point of a head-on collision with that energy in the centre-of-mass frame, by interpolating each method's energies.", "values": [{"energy_eV": 1, "distance_Å": {"r²SCAN": 1.949, "LDA": 1.885, "PBE0": 1.984, "ωB97M-V": 2.001, "Hartree–Fock": 2.21, "MP2": 1.962, "CCSD(T)": 1.988, "ZBL": 2.699, "Kr–C": 2.261, "Molière": 2.263}, "formulas'_errors_in_%_of_r²SCAN's_distance": {"ZBL": 38.5, "Kr–C": 16.0, "Molière": 16.2}, "of_the_methods_but_Hartree–Fock": {"spread_in_%_of_r²SCAN's_distance": 6.0, "against_ZBL": "all stop the atoms closer together"}}, {"energy_eV": 3, "distance_Å": {"r²SCAN": 1.835, "LDA": 1.786, "PBE0": 1.858, "ωB97M-V": 1.871, "Hartree–Fock": 2.01, "MP2": 1.845, "CCSD(T)": 1.865, "ZBL": 2.269, "Kr–C": 1.971, "Molière": 1.993}, "formulas'_errors_in_%_of_r²SCAN's_distance": {"ZBL": 23.7, "Kr–C": 7.4, "Molière": 8.6}, "of_the_methods_but_Hartree–Fock": {"spread_in_%_of_r²SCAN's_distance": 4.7, "against_ZBL": "all stop the atoms closer together"}}, {"energy_eV": 10, "distance_Å": {"r²SCAN": 1.621, "LDA": 1.593, "PBE0": 1.631, "ωB97M-V": 1.639, "Hartree–Fock": 1.704, "MP2": 1.625, "CCSD(T)": 1.638, "ZBL": 1.838, "Kr–C": 1.661, "Molière": 1.701}, "formulas'_errors_in_%_of_r²SCAN's_distance": {"ZBL": 13.4, "Kr–C": 2.5, "Molière": 4.9}, "of_the_methods_but_Hartree–Fock": {"spread_in_%_of_r²SCAN's_distance": 2.8, "against_ZBL": "all stop the atoms closer together"}}, {"energy_eV": 30, "distance_Å": {"r²SCAN": 1.379, "LDA": 1.364, "PBE0": 1.382, "ωB97M-V": 1.385, "Hartree–Fock": 1.412, "MP2": 1.379, "CCSD(T)": 1.386, "ZBL": 1.489, "Kr–C": 1.386, "Molière": 1.441}, "formulas'_errors_in_%_of_r²SCAN's_distance": {"ZBL": 8.0, "Kr–C": 0.5, "Molière": 4.5}, "of_the_methods_but_Hartree–Fock": {"spread_in_%_of_r²SCAN's_distance": 1.6, "against_ZBL": "all stop the atoms closer together"}}, {"energy_eV": 100, "distance_Å": {"r²SCAN": 1.099, "LDA": 1.093, "PBE0": 1.099, "ωB97M-V": 1.101, "Hartree–Fock": 1.109, "MP2": 1.099, "CCSD(T)": 1.101, "ZBL": 1.156, "Kr–C": 1.098, "Molière": 1.164}, "formulas'_errors_in_%_of_r²SCAN's_distance": {"ZBL": 5.2, "Kr–C": 0.0, "Molière": 6.0}, "of_the_methods_but_Hartree–Fock": {"spread_in_%_of_r²SCAN's_distance": 0.8, "against_ZBL": "all stop the atoms closer together"}}, {"energy_eV": 300, "distance_Å": {"r²SCAN": 0.859, "LDA": 0.856, "PBE0": 0.859, "ωB97M-V": 0.859, "Hartree–Fock": 0.862, "MP2": 0.859, "CCSD(T)": 0.86, "ZBL": 0.892, "Kr–C": 0.855, "Molière": 0.923}, "formulas'_errors_in_%_of_r²SCAN's_distance": {"ZBL": 3.8, "Kr–C": -0.5, "Molière": 7.4}, "of_the_methods_but_Hartree–Fock": {"spread_in_%_of_r²SCAN's_distance": 0.5, "against_ZBL": "all stop the atoms closer together"}}, {"energy_eV": 1000, "distance_Å": {"r²SCAN": 0.627, "LDA": 0.625, "PBE0": 0.627, "ωB97M-V": 0.627, "Hartree–Fock": 0.628, "MP2": 0.627, "CCSD(T)": 0.627, "ZBL": 0.643, "Kr–C": 0.619, "Molière": 0.675}, "formulas'_errors_in_%_of_r²SCAN's_distance": {"ZBL": 2.5, "Kr–C": -1.2, "Molière": 7.6}, "of_the_methods_but_Hartree–Fock": {"spread_in_%_of_r²SCAN's_distance": 0.3, "against_ZBL": "all stop the atoms closer together"}}, {"energy_eV": 3000, "distance_Å": {"r²SCAN": 0.4416, "LDA": 0.441, "PBE0": 0.4415, "ωB97M-V": 0.4416, "Hartree–Fock": 0.442, "MP2": 0.4417, "CCSD(T)": 0.4418, "ZBL": 0.4538, "Kr–C": 0.4397, "Molière": 0.4708}, "formulas'_errors_in_%_of_r²SCAN's_distance": {"ZBL": 2.8, "Kr–C": -0.4, "Molière": 6.6}, "of_the_methods_but_Hartree–Fock": {"spread_in_%_of_r²SCAN's_distance": 0.2, "against_ZBL": "all stop the atoms closer together"}}]}, "momentum_transfer_cross_section": {"about": "The classical scattering integral of 1 − cos θ over the impact area, at that energy in the centre-of-mass frame, by our own quadrature. A calculated curve counts only where it's positive, so the pair's attraction is left out. The nuclear stopping is the energy that the moving atom loses to one at rest, integrated over the impact area, and so is that area times half its loss in a head-on collision. It's for the elements' mean masses, and leaves out electronic stopping.", "values": [{"energy_eV": 100, "area_Å²": {"r²SCAN": 4.4, "LDA": 4.35, "PBE0": 4.41, "ωB97M-V": 4.42, "Hartree–Fock": 4.5, "MP2": 4.4, "CCSD(T)": 4.43, "ZBL": 4.89, "Kr–C": 4.37, "Molière": 4.84}, "formulas'_errors_in_%_of_r²SCAN's_area": {"ZBL": 10.9, "Kr–C": -0.7, "Molière": 10.0}, "nuclear_stopping": {"K on Au": {"energy_in_the_laboratory_eV": 120, "eV_Å²": {"r²SCAN": 146.0, "ZBL": 162.0}}, "Au on K": {"energy_in_the_laboratory_eV": 604, "eV_Å²": {"r²SCAN": 735.0, "ZBL": 815.0}}}}, {"energy_eV": 300, "area_Å²": {"r²SCAN": 2.75, "LDA": 2.73, "PBE0": 2.75, "ωB97M-V": 2.75, "Hartree–Fock": 2.77, "MP2": 2.75, "CCSD(T)": 2.76, "ZBL": 2.98, "Kr–C": 2.73, "Molière": 3.14}, "formulas'_errors_in_%_of_r²SCAN's_area": {"ZBL": 8.3, "Kr–C": -0.8, "Molière": 14.1}, "nuclear_stopping": {"K on Au": {"energy_in_the_laboratory_eV": 360, "eV_Å²": {"r²SCAN": 273.0, "ZBL": 296.0}}, "Au on K": {"energy_in_the_laboratory_eV": 1811, "eV_Å²": {"r²SCAN": 1380.0, "ZBL": 1490.0}}}}, {"energy_eV": 1000, "area_Å²": {"r²SCAN": 1.52, "LDA": 1.51, "PBE0": 1.52, "ωB97M-V": 1.52, "Hartree–Fock": 1.53, "MP2": 1.52, "CCSD(T)": 1.52, "ZBL": 1.6, "Kr–C": 1.49, "Molière": 1.76}, "formulas'_errors_in_%_of_r²SCAN's_area": {"ZBL": 5.4, "Kr–C": -2.2, "Molière": 15.8}, "nuclear_stopping": {"K on Au": {"energy_in_the_laboratory_eV": 1199, "eV_Å²": {"r²SCAN": 504.0, "ZBL": 532.0}}, "Au on K": {"energy_in_the_laboratory_eV": 6038, "eV_Å²": {"r²SCAN": 2540.0, "ZBL": 2680.0}}}}, {"energy_eV": 3000, "area_Å²": {"r²SCAN": 0.793, "LDA": 0.791, "PBE0": 0.793, "ωB97M-V": 0.794, "Hartree–Fock": 0.795, "MP2": 0.794, "CCSD(T)": 0.794, "ZBL": 0.836, "Kr–C": 0.781, "Molière": 0.917}, "formulas'_errors_in_%_of_r²SCAN's_area": {"ZBL": 5.3, "Kr–C": -1.5, "Molière": 15.6}, "nuclear_stopping": {"K on Au": {"energy_in_the_laboratory_eV": 3596, "eV_Å²": {"r²SCAN": 788.0, "ZBL": 830.0}}, "Au on K": {"energy_in_the_laboratory_eV": 18113, "eV_Å²": {"r²SCAN": 3970.0, "ZBL": 4180.0}}}}]}, "electronic_states": {"about": "In r²SCAN. The screening is the energy as a share of the bare nuclei's repulsion. The spin is the excess of electrons with one spin over those with the other, or 2S. Where S² is well over S(S + 1), the determinant mixes several spin states, and its spin needn't be the true ground state's. Other methods' spins are given where their lowest configuration's differs. A dipole is positive if the second atom's end is. The next configuration's energy is over the lowest's, and is given only where one that was run lies within 1 eV. It has to differ in its numbers of σ, π, δ or φ electrons, or of doubly filled orbitals.", "values": [{"distance_Å": 0.3, "screening": 0.12, "electrons": "36 σ, 40 π, 18 δ, 4 φ", "spin": 2, "S²": 2.01, "highest_filled_level_eV": -4.56, "dipole_D": 3.43, "next_configuration_eV": 0.83, "starts_tried": 19}, {"distance_Å": 0.35, "screening": 0.0939, "electrons": "36 σ, 40 π, 18 δ, 4 φ", "spin": 2, "S²": 2.01, "highest_filled_level_eV": -4.22, "dipole_D": 3.31, "next_configuration_eV": 0.33, "starts_tried": 21}, {"distance_Å": 0.4, "screening": 0.0742, "electrons": "36 σ, 40 π, 18 δ, 4 φ", "spin": 2, "S²": 2.01, "highest_filled_level_eV": -3.89, "dipole_D": 2.88, "next_configuration_eV": 0.64, "starts_tried": 22}, {"distance_Å": 0.45, "screening": 0.059, "electrons": "36 σ, 40 π, 18 δ, 4 φ", "spin": 2, "S²": 2.02, "highest_filled_level_eV": -2.72, "dipole_D": 0.87, "starts_tried": 21}, {"distance_Å": 0.5, "screening": 0.0476, "electrons": "36 σ, 41 π, 17 δ, 4 φ", "spin": 2, "S²": 2.01, "highest_filled_level_eV": -2.23, "dipole_D": -1.15, "next_configuration_eV": 0.23, "starts_tried": 18}, {"distance_Å": 0.6, "screening": 0.0321, "electrons": "36 σ, 42 π, 16 δ, 4 φ", "spin": 2, "S²": 2.0, "highest_filled_level_eV": -2.82, "dipole_D": -1.95, "next_configuration_eV": 0.23, "starts_tried": 19}, {"distance_Å": 0.7, "screening": 0.0219, "electrons": "38 σ, 40 π, 16 δ, 4 φ", "spin": 0, "S²": 0.0, "highest_filled_level_eV": -3.39, "dipole_D": -1.81, "starts_tried": 10}, {"distance_Å": 0.8, "screening": 0.0149, "electrons": "38 σ, 40 π, 16 δ, 4 φ", "spin": 0, "S²": 0.0, "highest_filled_level_eV": -3.76, "dipole_D": -0.56, "starts_tried": 9}, {"distance_Å": 0.9, "screening": 0.0102, "electrons": "38 σ, 40 π, 16 δ, 4 φ", "spin": 0, "S²": 0.0, "highest_filled_level_eV": -3.83, "dipole_D": -1.06, "starts_tried": 8}, {"distance_Å": 1.0, "screening": 0.00715, "electrons": "38 σ, 40 π, 16 δ, 4 φ", "spin": 0, "S²": 0.0, "highest_filled_level_eV": -3.8, "dipole_D": -2.02, "starts_tried": 8}, {"distance_Å": 1.1, "screening": 0.00506, "electrons": "38 σ, 40 π, 16 δ, 4 φ", "spin": 0, "S²": 0.0, "highest_filled_level_eV": -3.68, "dipole_D": -3.04, "starts_tried": 8}, {"distance_Å": 1.2, "screening": 0.00359, "electrons": "38 σ, 40 π, 16 δ, 4 φ", "spin": 0, "S²": 0.0, "highest_filled_level_eV": -3.55, "dipole_D": -3.98, "starts_tried": 8}, {"distance_Å": 1.3, "screening": 0.00254, "electrons": "38 σ, 40 π, 16 δ, 4 φ", "spin": 0, "S²": 0.0, "highest_filled_level_eV": -3.45, "dipole_D": -4.75, "starts_tried": 8}, {"distance_Å": 1.4, "screening": 0.00177, "electrons": "38 σ, 40 π, 16 δ, 4 φ", "spin": 0, "S²": 0.0, "highest_filled_level_eV": -3.43, "dipole_D": -5.3, "starts_tried": 8}, {"distance_Å": 1.5, "screening": 0.00122, "electrons": "38 σ, 40 π, 16 δ, 4 φ", "spin": 0, "S²": 0.0, "highest_filled_level_eV": -3.47, "dipole_D": -5.65, "starts_tried": 8}, {"distance_Å": 1.6, "screening": 0.000819, "electrons": "38 σ, 40 π, 16 δ, 4 φ", "spin": 0, "S²": 0.0, "highest_filled_level_eV": -3.57, "dipole_D": -5.87, "starts_tried": 8}, {"distance_Å": 1.8, "screening": 0.000315, "electrons": "38 σ, 40 π, 16 δ, 4 φ", "spin": 0, "S²": 0.0, "highest_filled_level_eV": -3.88, "dipole_D": -6.18, "starts_tried": 8}, {"distance_Å": 2.0, "screening": 3.09e-05, "electrons": "38 σ, 40 π, 16 δ, 4 φ", "spin": 0, "S²": 0.0, "highest_filled_level_eV": -4.21, "dipole_D": -6.54, "starts_tried": 7}, {"distance_Å": 2.2, "screening": -0.000142, "electrons": "38 σ, 40 π, 16 δ, 4 φ", "spin": 0, "S²": 0.0, "highest_filled_level_eV": -4.41, "dipole_D": -7.03, "starts_tried": 5}, {"distance_Å": 2.4, "screening": -0.000252, "electrons": "38 σ, 40 π, 16 δ, 4 φ", "spin": 0, "S²": 0.0, "highest_filled_level_eV": -4.44, "dipole_D": -7.64, "starts_tried": 5}]}, "convergence_with_the_basis": [{"distance_Å": 0.45, "r²SCAN_eV": {"double_zeta": 2863.9, "triple_zeta": 2835.5, "quadruple_zeta": 2832.2}, "triple_over_quadruple_in_%": 0.1}, {"distance_Å": 0.9, "r²SCAN_eV": {"double_zeta": 252.6, "triple_zeta": 245.7, "quadruple_zeta": 244.8}, "triple_over_quadruple_in_%": 0.4}, {"distance_Å": 1.4, "r²SCAN_eV": {"double_zeta": 28.5, "triple_zeta": 27.33, "quadruple_zeta": 27.17}, "triple_over_quadruple_in_%": 0.6}, {"distance_Å": 1.8, "r²SCAN_eV": {"double_zeta": 4.072, "triple_zeta": 3.786, "quadruple_zeta": 3.747}, "triple_over_quadruple_in_%": 1.0}], "against_VASP": {"about": "How close VASP's PAW files can come. These are other runs than those above: r²SCAN without spin and with Fermi smearing of 0.3 eV, for the pair and its atoms, so that both codes treat spin and occupations alike. The values are free energies. VASP had its PBE-made files, a cubic box of 11 Å and the stated cutoff. Its error is against PySCF with all electrons, and includes those of its frozen cores, its overlapping spheres, its cutoff and its box, and that of PySCF's basis. The box's reached 3.5% in tests with Cs, at 3 eV. VASP's error is given as a percentage only where the all-electron repulsion is over 3 eV. A null is a run that didn't converge or finish, as VASP's may not where its spheres overlap far.", "values": [{"distance_Å": 1.0, "all_electrons_eV": 154.9, "VASP_eV": {"K_pv and Au at 400 eV": 112.9, "K_sv and Au at 400 eV": 109.3, "K_sv_GW and Au_sv_GW at 900 eV": 191.5}, "error_in_%": {"K_pv and Au at 400 eV": -27.1, "K_sv and Au at 400 eV": -29.4, "K_sv_GW and Au_sv_GW at 900 eV": 23.7}}, {"distance_Å": 1.1, "all_electrons_eV": 99.71, "VASP_eV": {"K_pv and Au at 400 eV": 75.64, "K_sv and Au at 400 eV": 70.31, "K_sv_GW and Au_sv_GW at 900 eV": 121.8}, "error_in_%": {"K_pv and Au at 400 eV": -24.1, "K_sv and Au at 400 eV": -29.5, "K_sv_GW and Au_sv_GW at 900 eV": 22.2}}, {"distance_Å": 1.2, "all_electrons_eV": 64.92, "VASP_eV": {"K_pv and Au at 400 eV": 52.11, "K_sv and Au at 400 eV": 50.63, "K_sv_GW and Au_sv_GW at 900 eV": 76.46}, "error_in_%": {"K_pv and Au at 400 eV": -19.7, "K_sv and Au at 400 eV": -22.0, "K_sv_GW and Au_sv_GW at 900 eV": 17.8}}, {"distance_Å": 1.3, "all_electrons_eV": 42.35, "VASP_eV": {"K_pv and Au at 400 eV": 36.89, "K_sv and Au at 400 eV": 38.08, "K_sv_GW and Au_sv_GW at 900 eV": 47.94}, "error_in_%": {"K_pv and Au at 400 eV": -12.9, "K_sv and Au at 400 eV": -10.1, "K_sv_GW and Au_sv_GW at 900 eV": 13.2}}, {"distance_Å": 1.4, "all_electrons_eV": 27.53, "VASP_eV": {"K_pv and Au at 400 eV": 26.39, "K_sv and Au at 400 eV": 27.43, "K_sv_GW and Au_sv_GW at 900 eV": 30.1}, "error_in_%": {"K_pv and Au at 400 eV": -4.2, "K_sv and Au at 400 eV": -0.4, "K_sv_GW and Au_sv_GW at 900 eV": 9.3}}, {"distance_Å": 1.5, "all_electrons_eV": 17.76, "VASP_eV": {"K_pv and Au at 400 eV": 18.74, "K_sv and Au at 400 eV": 18.75, "K_sv_GW and Au_sv_GW at 900 eV": 18.85}, "error_in_%": {"K_pv and Au at 400 eV": 5.5, "K_sv and Au at 400 eV": 5.6, "K_sv_GW and Au_sv_GW at 900 eV": 6.1}}, {"distance_Å": 1.6, "all_electrons_eV": 11.28, "VASP_eV": {"K_pv and Au at 400 eV": 13.04, "K_sv and Au at 400 eV": 12.3, "K_sv_GW and Au_sv_GW at 900 eV": 11.7}, "error_in_%": {"K_pv and Au at 400 eV": 15.6, "K_sv and Au at 400 eV": 9.0, "K_sv_GW and Au_sv_GW at 900 eV": 3.7}}, {"distance_Å": 1.8, "all_electrons_eV": 4.015, "VASP_eV": {"K_pv and Au at 400 eV": 5.554, "K_sv and Au at 400 eV": 4.564, "K_sv_GW and Au_sv_GW at 900 eV": 4.075}, "error_in_%": {"K_pv and Au at 400 eV": 38.3, "K_sv and Au at 400 eV": 13.7, "K_sv_GW and Au_sv_GW at 900 eV": 1.5}}, {"distance_Å": 2.0, "all_electrons_eV": 0.568, "VASP_eV": {"K_pv and Au at 400 eV": 1.442, "K_sv and Au at 400 eV": 0.822, "K_sv_GW and Au_sv_GW at 900 eV": 0.599}}, {"distance_Å": 2.2, "all_electrons_eV": -1.161, "VASP_eV": {"K_pv and Au at 400 eV": -0.727, "K_sv and Au at 400 eV": -1.042, "K_sv_GW and Au_sv_GW at 900 eV": -1.131}}]}, "notes_on_the_results": {"doubts": ["At 0.5 Å a coupled-cluster amplitude is over 0.25, so one determinant describes the pair poorly, and MP2 and CCSD(T) are less sure there."]}, "run_times": ["a free atom's levels in PySCF, in r²SCAN and then Hartree–Fock, to choose its frozen core, 2 runs (1 atoms): 3 to 28 s each on 16 vCPUs (AMD EPYC).", "all-electron runs of a free atom in PySCF: a search of its configurations in r²SCAN, and then LDA, PBE0, ωB97M-V, Hartree–Fock, MP2 and CCSD(T), 2 runs (1 atoms): 12 to 216 s each on 16 vCPUs (AMD EPYC).", "all-electron runs of the pair at each distance in PySCF: a search of its configurations in r²SCAN, and then LDA, PBE0, ωB97M-V, Hartree–Fock, MP2 and CCSD(T) (2 atoms): 2,826 s on 32 vCPUs (AMD EPYC).", "a search of the pair's configurations, in all-electron Hartree–Fock in PySCF (2 atoms): 854 s on 16 vCPUs (AMD EPYC).", "all-electron runs of a free atom in PySCF, from each high-spin filling of its s and d orbitals: r²SCAN, LDA, PBE0, ωB97M-V, Hartree–Fock, MP2 and CCSD(T) (1 atoms): 109 s on 16 vCPUs (AMD EPYC).", "all-electron r²SCAN single points without spin in PySCF, of the pair and its atoms (2 atoms): 147 s on 16 vCPUs (AMD EPYC)."]}